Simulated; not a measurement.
{"formula": "Fe3AlGe", "space_group": "R-3m", "property": "magnetocrystalline anisotropy and orbital moments", "method": {"name": "r²SCAN with spin–orbit coupling, in the projected form, by second variation, summed by tetrahedra, without the spins' canting", "program": "dft", "known_error": "On 20 ferromagnetic metals in our tests, given their measured structures and orders, it had the measured easy direction for 16 and the anisotropy constant within a factor of two for 10, but another order can reverse its sign. r²SCAN has no unique form for spins that can tilt. On 60 random magnets with small cells, in the DFT code but with smearing, older PAW data and coarser k-meshes, the spin–orbit part in its multicollinear form, which we trust less, differed from the projected form's by a median of 21%, and had the other sign for 6."}, "notes": ["The anisotropy is for 0 K, and includes the dipolar energy. We haven't tested the orbital moments against measurements.", "The remaining notes are on the crystal's structure and ground state.", "r²SCAN puts the magnetic metals Cr, Fe and Co too low in energy beside many of their compounds, so one that has been made can seem unstable, most of all where that element is among its competing phases.", "r²SCAN can give a metal moments that are too large, or that the real one lacks, and can choose the wrong order."], "structure": {"cell": {"a": 5.037, "c": 18.687}, "sites": [["Fe", "18h", 0.1659, 0.8341, 0.4417], ["Al", "6c", 0, 0, 0.1086], ["Ge", "6c", 0, 0, 0.3317]], "relaxed_in": "r²SCAN", "starting_structure": "a calculated one from the Alexandria database"}, "values": {"anisotropy_constant_MJ_per_m3": -0.18, "anisotropy_energy_meV_per_magnetic_atom": -0.026, "easy_plane_at_right_angles_to": "c", "direction_is_clear_of_the_k_point_error": true, "orbital_moments_μB": {"spins along c": {"Fe": 0.058}, "spins along a": {"Fe": 0.053}}}, "ground_state": {"method": "r²SCAN", "program": "dft", "energy_above_hull_meV_per_atom": 86, "magnetic_order": "antiferromagnetic"}, "notes_on_the_results": {"notes": ["In the calculated order, spins are parallel out to 3.64 Å, and opposed in all of the Fe–Fe pairs at 4.05 Å and in none at 4.36 Å. The real crystal's pattern can be another.", "Spin–orbit coupling is added to the collinear state by second variation. In r²SCAN the spin moments within atomic spheres are Fe ±2.43, Al ±0.15 μB.", "The spins lie in the plane at right angles to c. Along c they cost 0.0259 meV per magnetic atom more, so K = −0.182 MJ/m³, to within about 0.030 from the k-points and how they are summed.", "In meV per magnetic atom, the energy along a less that along c is made of +0.073 from spin–orbit coupling in second variation with smearing, +0.008 from removing the smearing and −0.106 from the dipolar fields between the atoms (without a sample's shape). Half the change in each element's spin–orbit energy is Fe +0.114, Al +0.001, Ge −0.043. That splits what two elements cause together equally between them, and would add up to the first part if second order were exact.", "Orbital moments are means over a site's atoms, projected on orthogonalised (Löwdin) atomic orbitals, in second variation, and positive where parallel to the atom's spin.", "The dipolar part is summed over the spin density of the run without spin–orbit coupling. It leaves out each atom's field on itself, taking an atom to be all the points that lie nearest to it.", "In its projected form, r²SCAN sees the spin density only along the direction that is being tested, so a tilt of the spins away from that direction has no exchange field. Symmetry lets the spins cant when they lie along some of these directions. The projected form leaves out the energy of that canting, which can exceed the whole anisotropy, and reverse its sign.", "The finest k-mesh has 1,352 points. The directions' energies are summed on it by tetrahedra, which have no smearing but converge more slowly with the k-mesh. The density, the spin and orbital moments and the elements' shares have a Gaussian smearing of 0.1 eV. The PAW data and the cutoff, of 561 eV, are the defaults of the DFT code."]}, "run_times": {"this_property": ["r²SCAN single point (20 atoms, 169 k-points, spin-polarised): 39 s on 4 vCPUs (Intel Xeon).", "NumPy and SciPy, dipolar sum over the spin density: 12 s on 4 vCPUs (Intel Xeon).", "r²SCAN single point with force-theorem magnetic anisotropy, continued from the converged state, 2 runs (20 atoms, 169 k-points, spin-polarised): 3.1 min and 8.8 min (1,352-point k-mesh for the non-self-consistent bands) on 4 vCPUs (Intel Xeon).", "Together these used 51 vCPU-minutes."]}}